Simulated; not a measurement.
{"step": "CF3CHO* → CF3CO* + H*", "face": "Ir(211)", "about": "Part of a network of reactions for the thermal atomic layer deposition of Ir on itself. The slab was cut from the crystal at rev-vdW-DF2's lattice (a = 3.859 Å), and is 8.5 Å thick, with its lowest 50% of atoms held. It has (111) terraces three atoms wide, between (100) steps. In rev-vdW-DF2's tests of this slab with Cl, CO and an adatom, a finer k-mesh than the energies' moved an energy of adsorption by up to 0.008 eV (0.4%), a wider cell (where the site was the same) by 0.009 eV (0.5%), and more held layers by 0.02 eV (1.2%), where the percentages are of those energies' mean size.", "method": "Plane-wave PAW DFT in our DFT code. rev-vdW-DF2 made the structures and vibrations, from starts that learned potentials proposed, and r²SCAN+rVV10, optB88-vdW and RPBE are single points on those structures. optB88-vdW is close kin to rev-vdW-DF2, so their agreement shows little, and RPBE has no dispersion, so it binds large fragments too weakly. A star marks what is adsorbed. Each fragment is alone in its cell on a clean face, where a film that grows is crowded and rough. Energies are electronic, with no zero-point energy unless they say so. The slab is Ir72, with its lowest 36 atoms held, in a cell of 1.09 nm² by 25 Å, with a dipole correction. Its k-mesh is 2×2 shifted for structures and 3×3 shifted for energies, which are extrapolated from a Gaussian smearing of 0.2 eV. Each energy had a search for lower electronic states. rev-vdW-DF2's also tested for a magnet, and the other methods have spin only where it found one. Wavenumbers are with the slab held still, so by the reduced mass the stretch of a bond to one of its atoms is too low, by up to about half where that atom is much the lighter. Reactants and products are each at their lowest found, and apart, from runs that aren't among those timed here. Free molecules and solids were relaxed in rev-vdW-DF2 too, in cells and meshes of their own, and each method has one cutoff for them and the slab. Atoms count as bonded within 1.22 times the sum of their covalent radii plus 0.1 Å, and hollows of different stacking aren't told apart.", "search": "The learned potential PET-MAD began 18 scans and 40 guesses with the bonds half made, and refined the lowest, which it also tried at 24 other places. Another learned potential climbed from 32 copies of the lowest tops. DFT tried 3 of the lowest paths, and a lower one may exist. Moves between sites and conformers are taken to be faster than the step. One calculator jumped between all these structures, which is the likely cause of any warning on its trajectory's energy.", "known_errors": ["Against 15 barriers of small molecules on Ru, Rh, Ir and NiAl, derived from measurements (three are those of functionals that match molecular beams, one of them RPBE), the mean absolute error was 0.41 eV (46% of the mean size) in rev-vdW-DF2, 0.50 (55%) in r²SCAN+rVV10, 0.35 (39%) in optB88-vdW and 0.16 (18%) in RPBE. On average rev-vdW-DF2 put the 7 from the gas 0.56 eV (77%) too low, the 5 splittings on the surface 0.29 eV (31%) too low and the 3 recombinations 0.28 eV (22%) too high. In rev-vdW-DF2, 29 differences between them of over 0.2 eV (0.87 on average) were 58% off, and 86% had the right sign. So rev-vdW-DF2 missed our pass mark (0.2 eV and 25%, with differences under 50% off and 85% right in sign). RPBE met it. Trends between faces are barely tested. No measured case had a halogen, a precursor or a large ligand, or was on Mo or a silicide.", "A random 162 steps were searched again on PET-MAD alone, about three times as hard and from another seed. In rev-vdW-DF2 its top was over 0.1 eV lower (about 14% of a typical barrier) in 24, and that much higher in 11. Only 10 of the lower ones were converged saddles that lead to the products, and those were at most 0.5 eV lower.", "As a test of the program alone, VASP made r²SCAN+rVV10 single points on the same structures for 1099 steps of smaller fragments without spin. Its barriers differed from our DFT code's by a mean 0.004 eV (0.6% of their mean size), and by at most 0.03."], "outcome": "The top is a saddle that was converged on DFT's forces, with a negative curvature along its mode. DFT relaxations from its two sides gave the structures before and after it. Those could stop at 0.05 eV/Å, so either may be a shelf and no true minimum.", "top_above_the_reactants_eV": {"rev-vdW-DF2": 0.26, "r²SCAN+rVV10": 0.2, "optB88-vdW": 0.33, "RPBE": 0.26, "range": "0.13 eV, 50% of their mean size (0.13 eV without RPBE)"}, "top_above_the_free_molecule_eV": {"rev-vdW-DF2": -1.63, "r²SCAN+rVV10": -2.02, "optB88-vdW": -1.59, "RPBE": -0.77, "range": "1.25 eV, 83% of their mean size (0.43 eV without RPBE)", "signs": "agree"}, "reaction_energy_eV": {"rev-vdW-DF2": -0.56, "r²SCAN+rVV10": -0.65, "optB88-vdW": -0.49, "RPBE": -0.64, "range": "0.16 eV, 27% of their mean size (0.16 eV without RPBE)", "signs": "agree"}, "rates": {"about": "By transition-state theory, at kT/h over the highest in free energy of the top and the two sides, with no tunnelling, diffusion or count of equivalent paths. Where two fragments meet, a constant is per site, and is to be multiplied by both coverages. The adsorbate's atoms vibrate harmonically on a rigid slab, with imaginary modes and those under 50 cm⁻¹ raised to that, which understates the entropy of what is loosely bound.", "°C": [200, 300, 400], "forward": {"rev-vdW-DF2_zero_point_change_to_the_top_eV": -0.12, "rev-vdW-DF2_prefactor_over_the_top_at_300_°C_per_s": "7.9e+12", "log10_rate_constant_per_s": {"rev-vdW-DF2": [11.4, 11.7, 11.9], "r²SCAN+rVV10": [12.0, 12.2, 12.3], "optB88-vdW": [10.6, 11.0, 11.4], "RPBE": [11.3, 11.7, 11.9], "range": [1.4, 1.2, 0.9], "range_without_RPBE": [1.4, 1.2, 0.9]}}, "backward": {"rev-vdW-DF2_zero_point_change_to_the_top_eV": -0.01, "rev-vdW-DF2_prefactor_over_the_top_at_300_°C_per_s": "6.5e+12", "log10_rate_constant_per_s": {"rev-vdW-DF2": [4.2, 5.7, 6.8], "r²SCAN+rVV10": [3.8, 5.4, 6.5], "optB88-vdW": [4.1, 5.6, 6.7], "RPBE": [3.2, 4.9, 6.1], "range": [1.0, 0.8, 0.7], "range_without_RPBE": [0.4, 0.3, 0.3]}}, "from_the_gas": {"about": "Of an ideal gas that is trapped at every collision, and then either leaves or takes this step, on 15 sites a nm².", "collisions_per_site_and_s_at_10_Pa": [8200.0, 7400.0, 6800.0], "log10_chance_per_collision": {"rev-vdW-DF2": [0.0, 0.0, 0.0], "r²SCAN+rVV10": [0.0, 0.0, 0.0], "optB88-vdW": [0.0, 0.0, 0.0], "RPBE": [0.0, 0.0, 0.0], "range": [0.0, 0.0, 0.0], "range_without_RPBE": [0.0, 0.0, 0.0]}}}, "in_rev-vdW-DF2": {"apart": {"CF3CHO*": "O to 1 Ir; C to 1 Ir", "H*": "H to 2 Ir", "CF3CO*": "O to 1 Ir; C to 1 Ir"}, "along_the_path": {"before": {"eV_against_the_top_on_the_structures_mesh": -0.27, "parting_C2–H3_Å": 1.11, "bonded": "O to 1 Ir; C to 1 Ir"}, "top": {"eV_against_the_top_on_the_structures_mesh": 0.0, "parting_C2–H3_Å": 1.44, "bonded": "O to 1 Ir; C to 1 Ir; H to 1 Ir"}, "after": {"eV_against_the_top_on_the_structures_mesh": -0.7, "parting_C2–H3_Å": 2.5, "bonded": "O to 1 Ir; C to 1 Ir; H to 2 Ir"}}, "at_the_top": {"bonds_to_the_slab_Å": {"O1–Ir(s)": [2.09], "C2–Ir(s)": [2.0], "H3–Ir(s)": [1.72]}, "own_bonds_Å": {"O1–C2": 1.28, "C2–C4": 1.54, "C4–F5": 1.35, "C4–F6": 1.35, "C4–F7": 1.35}, "bader_charge_e": -0.41, "bader_charges_e": {"O1": -1.01, "C2": 0.67, "H3": 0.01, "C4": 1.79, "F5": -0.64, "F6": -0.62, "F7": -0.61}, "work_function_eV": {"clean": 5.53, "with_it": 5.67}, "d_band_centre_of_the_bonded_atoms_when_clean_eV": -1.9, "largest_move_of_a_slab_atom_Å": 0.09, "wavenumbers_cm-1": "565i 27 35 68 106 170 242 265 408 471 493 551 656 705 719 905 1091 1121 1174 1344 1765", "structure_Å": "O1 0.00 0.00 1.88; C2 1.02 -0.77 1.75; H3 0.74 -2.18 1.71; C4 2.12 -0.55 2.81; F5 3.00 -1.58 2.83; F6 2.80 0.58 2.52; F7 1.59 -0.42 4.04; Ir(s) -0.99 -0.08 0.05; Ir(s) 1.17 -1.86 0.08"}}, "notes": ["No barrier was sought between the gas and its adsorbed state."], "run_times": ["a search for a fragment's poses with the learned potential PET-MAD (79 atoms): 775 s on 16 vCPUs (AMD EPYC).", "a search for a step's saddles with the learned potential PET-MAD (79 atoms): 1,016 s on 16 vCPUs (AMD EPYC).", "rev-vdW-DF2 search for a saddle and its ends in our DFT code, with the learned potential PET-MAD choosing the steps, 2 runs (79 atoms): 1,058 to 1,535 s each on 16 vCPUs (Intel Xeon).", "rev-vdW-DF2 relaxation of a slab in our DFT code (72 atoms): 37 s on 16 vCPUs (AMD EPYC).", "rev-vdW-DF2 single point on a slab in our DFT code, with a search for lower electronic states, 3 runs (72 to 79 atoms): 23 to 335 s each on 16 vCPUs (AMD EPYC).", "r²SCAN+rVV10 single point on a slab in our DFT code, with a search for lower electronic states, 2 runs (72 to 79 atoms): 120 to 198 s each on 16 vCPUs (AMD EPYC).", "optB88-vdW single point on a slab in our DFT code, with a search for lower electronic states, 2 runs (72 to 79 atoms): 48 to 89 s each on 16 vCPUs (AMD EPYC, Intel Xeon).", "RPBE single point on a slab in our DFT code, with a search for lower electronic states, 2 runs (72 to 79 atoms): 37 to 44 s each on 16 vCPUs (AMD EPYC).", "searches for saddles and their ends with a learned potential, and not DFT (79 atoms): 31 s on one shared H100.", "rev-vdW-DF2 force constants of an adsorbate by finite differences in our DFT code, 2 runs (79 atoms): 294 to 1,273 s each on 16 vCPUs (AMD EPYC, Intel Xeon)."]}